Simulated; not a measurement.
{"formula": "AcNpO4(OH)2", "space_group": "P-1", "property": "electric field gradients and quadrupole couplings", "method": {"name": "r²SCAN", "program": "dft", "known_error": "In our tests on 74 crystals, 83 quadrupole couplings of various elements lay typically 10% from the measured ones, and within 25% four times in five, though small ones can be far off."}, "notes": ["The gradients are for atoms at rest. Vzz is the tensor's principal value of largest size. A coupling is the size of eQVzz/h, for the isotope's tabulated quadrupole moment Q (Stone, IAEA, INDC(NDS)-0833, 2021). A site's number counts its element's sites in the structure's order. The gradients are calculated with harder PAW data than usual, which can change the gradients at elements other than Np by about a tenth.", "Spin–orbit coupling is left out, which can move the gradients at and beside Np. In our tests it moved some heavy elements' by next to nothing, and Bi's in Bi₂Se₃ by over half.", "Our tests had no ²H. Where water or a CH₃, NH₃ or NH₄ group turns, a measured coupling is an average, and can be far smaller.", "The remaining notes are on the crystal's structure and ground state.", "Where empty 5f levels set the gap, that in r²SCAN can be far narrower than a hybrid functional's, and we haven't tested it against measurement.", "With spin–orbit coupling a gap in r²SCAN is usually too narrow, so it needn't be nearer the real one than the gap without."], "caution": "Some of these results are doubtful; see the notes after them.", "structure": {"cell": {"a": 4.848, "b": 5.799, "c": 5.841, "alpha": 67.05, "beta": 74.42, "gamma": 67.17}, "sites": [["Ac", "1a", 0, 0, 0], ["Np", "1h", 0.5, 0.5, 0.5], ["O", "2i", 0.1078, 0.7324, 0.7235], ["O", "2i", 0.2405, 0.5285, 0.2934], ["O", "2i", 0.4539, 0.1713, 0.7399], ["H", "2i", 0.0662, 0.3115, 0.2787]], "relaxed_in": "r²SCAN", "starting_structure": "a calculated one from the Alexandria database"}, "values": {"sites": {"Ac": {"Vzz_1e21_V_per_m2": -33.4, "asymmetry": 0.85}, "Np": {"Vzz_1e21_V_per_m2": -65.3, "asymmetry": 0.73, "Vzz_axis": "at 86° to its shortest bond (to O)"}, "O1": {"Vzz_1e21_V_per_m2": 10.1, "asymmetry": 0.51, "isotope": "17O", "quadrupole_coupling_size_MHz": 6.25, "highest_NQR_line_MHz": 1.79}, "O2": {"Vzz_1e21_V_per_m2": 3.74, "asymmetry": 0.64, "isotope": "17O", "quadrupole_coupling_size_MHz": 2.31, "highest_NQR_line_MHz": 0.651}, "O3": {"Vzz_1e21_V_per_m2": 3.52, "asymmetry": 0.38, "isotope": "17O", "quadrupole_coupling_size_MHz": 2.18, "highest_NQR_line_MHz": 0.637}, "H": {"Vzz_1e21_V_per_m2": 3.68, "asymmetry": 0.06, "isotope": "2H", "quadrupole_coupling_size_MHz": 0.255, "highest_NQR_line_MHz": 0.195}}}, "ground_state": {"method": "r²SCAN", "program": "dft", "energy_above_hull_meV_per_atom": 23, "magnetic_order": "none"}, "notes_on_the_results": {"notes": ["Where the asymmetry is near 1, Vzz's sign and axis say little."]}, "run_times": {"this_property": ["r²SCAN single point with electric field gradients (10 atoms, 294 k-points, 800 eV cutoff): 36 s on 16 vCPUs (Intel Xeon)."]}}